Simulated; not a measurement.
{"formula": "Al2O3", "space_group": "R-3c", "property": "the electronic and static permittivities, Born charges and optical vibrations at Γ", "method": {"name": "the dielectric response, starting from the crystal as relaxed in revPBE", "program": "our DFT code", "run_in": "revPBE", "as_run": ["Our DFT code calculated the response to a field and the vibrations at Γ by perturbation theory in revPBE, for the relaxed crystal."], "by_quantity": ["birefringence: revPBE, of the electrons alone, at long wavelengths; in size", "refractive index: revPBE, of the electrons alone, at long wavelengths"], "in_general": "Perturbation theory gives the electronic permittivity and, except in most magnets, the Born charges. Where it can't take the ground state's functional, another stands in. Harmonic vibrations give the ions' part. Against measurements, r²SCAN's electronic permittivity was typically 5% off (HSE06's 2%), at worst 31% high or 66% low, and the top frequency 3%. Across 120 crystals, r²SCAN's static permittivity was typically 4% off below 20, and 21% above. Our DFT code gives the electrons' response and force constants. A repeat uses VASP. Our own scripts take slopes where runs give only forces or Berry phases, impose symmetry and sum rules, find the modes, and apply Gonze and Lee's formulas."}, "notes": ["Our DFT code calculated the response to a field and the vibrations at Γ by perturbation theory in revPBE, for the relaxed crystal."], "values": {"electronic_permittivity": 3.28, "static_permittivity": 11.3, "refractive_index": 1.812, "birefringence": 0.009, "lowest_optical_vibration_at_Γ_in_cm⁻¹": 277, "highest_vibration_at_Γ_without_the_longitudinal_shift_in_cm⁻¹": 708, "highest_vibration_at_Γ_with_the_longitudinal_shift_in_cm⁻¹": 851}, "structure": {"cell": {"a": 4.834, "c": 13.201}, "sites": [["Al", "12c", 0, 0, 0.1479], ["O", "18e", 0.3062, 0, 0.25]], "relaxed_in": "revPBE", "starting_structure": "a measured one from the Crystallography Open Database"}, "notes_on_the_results": {"notes": ["Electronic permittivity ε∞, with the ions held: 3.29 in the plane of a and b and 3.26 along c, with a mean of 3.28. Well below the gap and above the vibrations, the mean gives a refractive index of 1.812, and the birefringence is 0.009, with the lower index for a field along c.", "Born charges in e, as means over directions: Al +3.00, O −2.00 (principal values −2.28, −2.11 and −1.61).", "Static permittivity, with the ions free and the cell held: 10.4 in the plane of a and b and 12.9 along c, with a mean of 11.3. Of the 7.99 that the ions add to the mean, 2.64 comes from the vibration at 367 cm⁻¹ (kinetic energy 62% O and 38% Al), 2.33 from that at 525 cm⁻¹ (72% O and 28% Al) and 2.23 from that at 407 cm⁻¹ (60% O and 40% Al). The lowest vibration that adds 0.1 or more is at 356 cm⁻¹ (74% Al and 26% O), and adds 0.12. The polar vibrations' mean frequency, weighted by what each adds and taken over inverse squares, is 423 cm⁻¹.", "Optical vibrations at Γ, without the longitudinal shift, run from 277 to 708 cm⁻¹, and number 27. The lowest one's kinetic energy is 98% Al, and the highest one's 99% O. With the field that a long polar wave brings, the highest frequency in any direction is 851 cm⁻¹, and that vibration's kinetic energy is 54% O and 46% Al."]}, "run_times": {"this_calculation": ["Our DFT code, revPBE DFPT Γ-point phonons, permittivity and Born charges with their ground state (10 atoms, 100 k-points, 144-point k-mesh for the field's response in a reduced basis): 88 s on 4 vCPUs (Intel Xeon)."]}}